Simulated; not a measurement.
{"formula": "Fe(HF2)F2", "space_group": "C2/c", "property": "Bader charges", "method": {"name": "r²SCAN+U+rVV10 (U = 2.5 eV on Fe), with Bader's analysis of the density", "program": "our DFT code", "known_error": "In our tests on over 100 crystals, our DFT code's and VASP's mean charges of an element differed by 0.01 e in the median, and by about 0.3 e at most, in perchlorates, where our DFT code's match a calculation with all the electrons."}, "notes": ["A Bader charge is not an oxidation state: in a salt it's usually smaller, and in an alloy it also counts how the atoms share the space.", "Our own script averages the atoms' charges, and gives any maximum of the density on a bond between two like atoms of a non-metal or metalloid to those atoms.", "The remaining notes are on the crystal's structure and ground state.", "In our tests on five chlorides and bromides, the gap in r²SCAN with a U was up to 1.5 eV too narrow. We have tested no fluoride, whose gap may be several eV too narrow.", "r²SCAN+U+rVV10 can choose the wrong magnetic order, or give one to a crystal that really has none."], "caution": "The crystal's structure or ground state is in some doubt; see the notes after the results.", "structure": {"cell": {"a": 5.161, "b": 11.52, "c": 5.044, "beta": 122.14}, "sites": [["Fe", "4e", 0, 0.0754, 0.25], ["H", "4e", 0, 0.6811, 0.25], ["F", "8f", 0.2239, 0.0527, 0.699], ["F", "8f", 0.2134, 0.3141, 0.7363]], "relaxed_in": "r²SCAN+U+rVV10 (U = 2.5 eV on Fe)", "starting_structure": "a calculated one from the Alexandria database"}, "values": {"mean_charges_e": {"Fe": 2.16, "H": 0.75, "F": -0.73}, "mean_basin_volumes_Å3": {"Fe": 7.3, "H": 0.8, "F": 13.8}}, "ground_state": {"method": "r²SCAN+U+rVV10", "program": "our DFT code", "energy_above_hull_meV_per_atom": 76, "magnetic_order": "antiferromagnetic"}, "notes_on_the_results": {"notes": ["The remaining notes are on the crystal's structure and ground state.", "The crystal's relaxation moved far from the starting structure."]}, "run_times": {"this_property": ["Our DFT code, r²SCAN+U+rVV10 single point with Bader charges (24 atoms, 192 k-points, spin-polarised): 2.1 min on 16 vCPUs (Intel Xeon)."]}}